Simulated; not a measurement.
{"formula": "W4Mn3", "space_group": "P6/mmm", "property": "plasma frequency and Fermi velocity", "method": {"name": "r²SCAN", "program": "The DFT code and BoltzTraP2 26.3.1", "known_error": "In our tests on 28 metals, its plasma frequencies missed the measured ones by 13% in the median and were mostly too high, most of all in the magnets Fe and FeSn, at 1.7 and 2.6 times the measured."}, "notes": ["BoltzTraP2 interpolated the bands from 1408 irreducible k-points. The sums over the Fermi surface are at 300 K, without spin–orbit coupling, averaged over magnetic domains. The plasma frequency is Drude's, unscreened. All electrons are taken to have one mean free path λ, which isn't calculated. Correlations that make electrons heavier are left out.", "These are the figures of the magnetic order that is given, and can change much with that order.", "The remaining notes are on the crystal's structure and ground state.", "r²SCAN can give a metal moments that are too large, or that the real one lacks, and can choose the wrong order."], "caution": "The crystal's structure or ground state is in some doubt; see the notes after the results.", "values": {"plasma_frequency_eV": 2.43, "rms_fermi_velocity_1e5_m_per_s": 2.37, "resistivity_times_mean_free_path_1e-16_ohm_m2": 21.8, "lowest_plasma_frequency_eV": 2.14, "highest_plasma_frequency_eV": 2.92, "resistivity_times_mean_free_path_along_best_axis_1e-16_ohm_m2": 18.3, "resistivity_times_mean_free_path_along_worst_axis_1e-16_ohm_m2": 24.0}, "structure": {"cell": {"a": 4.841, "c": 4.913}, "sites": [["W", "2c", "1/3", "2/3", 0], ["W", "2e", 0, 0, 0.2477], ["Mn", "3g", 0.5, 0, 0.5]], "relaxed_in": "r²SCAN", "starting_structure": "a calculated one from the Alexandria database"}, "ground_state": {"method": "r²SCAN", "program": "dft", "energy_above_hull_meV_per_atom": 141, "magnetic_order": "antiferromagnetic"}, "notes_on_the_results": {"notes": ["The plasma frequency is 2.14 eV in the ab plane and 2.92 along c, with a root mean square of 2.43. On their own k-mesh, these sums have 0.57 states per eV and atom at the Fermi level.", "The resistivity times λ is 24.0 × 10⁻¹⁶ Ω m² in the ab plane and 18.3 along c, with a harmonic mean of 21.8.", "The remaining notes are on the crystal's structure and ground state.", "In its magnetic order, a distortion strains the crystal by up to 0.3% and shifts atoms by up to 0.07 Å, which is averaged out in the structure that is given."]}, "run_times": {"this_property": ["r²SCAN single point with band energies, 9 runs (14 atoms, 540 k-points, spin-polarised): from 59 s (bands at 450 k-points) to 2.6 min (bands at 320 k-points) on 16 vCPUs, summing to 15 min.", "BoltzTraP2, band interpolation and Boltzmann transport, 4 runs (14 atoms, 18 bands): from 7 s (71 irreducible k-points) to 25 s (1,408 irreducible k-points) on 4 vCPUs (Intel Xeon), summing to 50 s.", "Together these used 3.9 vCPU-hours."]}}